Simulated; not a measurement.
{"formula": "TlCeF5", "space_group": "Immm", "property": "band gap", "method": {"name": "HSE06, without phonons or spin–orbit coupling, but for the values that name the coupling", "program": "dft", "known_error": "In our three tests on gaps that end in an empty f level, HSE06 without spin–orbit coupling lay 0 to 1.1 eV above the measured optical gap."}, "notes": ["The change that spin–orbit coupling makes to the gap is from HSE06 made self-consistent with it.", "In our tests on five halides of Tl or Pb, HSE06's gap with the coupling was 0.4 to 1.0 eV narrower than the measured one.", "Coordinates of k are in the reciprocal axes of the conventional cell."], "caution": "The crystal's structure or ground state is in some doubt; see the notes after the results.", "values": {"band_gap_eV": 3.17, "gap_type": "direct", "valence_top_at": "zone-boundary point k = (0.5, 0, 0.5)", "conduction_bottom_at": "zone-boundary point k = (0.5, 0, 0.5)", "least_direct_gap_eV": 3.17, "band_gap_with_spin_orbit_eV": 3.06, "least_direct_gap_with_spin_orbit_eV": 3.06}, "structure": {"cell": {"a": 4.556, "b": 7.709, "c": 9.6}, "sites": [["Tl", "2a", 0, 0, 0], ["Ce", "2c", 0.5, 0.5, 0], ["F", "2d", 0.5, 0, 0.5], ["F", "4h", 0, 0.2777, 0.5], ["F", "4i", 0, 0, 0.2808]], "relaxed_in": "r²SCAN", "starting_structure": "a calculated one from the Alexandria database"}, "ground_state": {"method": "r²SCAN", "program": "dft", "energy_above_hull_meV_per_atom": 101, "band_gap_eV": 1.86, "band_gap_with_spin_orbit_eV": 1.78, "magnetic_order": "none"}, "notes_on_the_results": {"notes": ["The conduction bands are as low at the zone-boundary point k = (0.5, 0.5, 0), to within 0.01 eV.", "The remaining notes are on the crystal's structure and ground state.", "The crystal lies 101 meV per atom above another structure of this formula, one from the Materials Project in space group P2_1/c."]}, "run_times": {"this_property": ["HSE06 single point with band energies (7 atoms, 75 k-points, bands at 6 k-points): 62 s on 16 vCPUs (AMD EPYC).", "HSE06 single point (7 atoms, 32 k-points): 13 s on 16 vCPUs (AMD EPYC).", "HSE06+SOC single point (7 atoms, 32 k-points): 66 s on 16 vCPUs (AMD EPYC).", "Together these used 38 vCPU-minutes."]}}